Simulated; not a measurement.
{"property": "binding energies and charge levels of a defect pair", "host": "monoclinic ZrO₂", "formula": "ZrO2", "space_group": "P2_1/c", "defect": "C on a site of O next to Si on a site of Zr", "symbol": "C_O–Si_Zr", "method": "The defects' values and the gaps are calculated by DFT, and not measured. The main ones are the hybrid HSE06's, with PBE0's and r²SCAN's beside them where those were obtained. The program is the DFT code, a plane-wave PAW code, at 420 eV, with one mean-value k-point in each supercell. In every functional the cell is held at r²SCAN's lattice, and the host's sites and the distances between them are r²SCAN's. At each charge r²SCAN relaxed many starts in the small cell (sites, bonds made or broken, spins and random moves), and the best of those in the main cell. HSE06 then relaxed the best few at the charges that might be stable, with further starts where a carrier might settle on one atom. PBE0, whose gap is wider, relaxed HSE06's lowest states again. Charged cells have Kumagai and Oba's correction (Phys. Rev. B 89, 195205), by our own code, with the static permittivity. Band edges are the perfect crystal's in the same functional, a hybrid's from a coarse mesh plus r²SCAN's change to a fine one, and they aren't shifted to the measured gap. A hybrid's band edges have the atoms where its own relaxed perfect supercell has them. As a check of the size, r²SCAN's lowest structures were relaxed again in the large cell. There is no spin–orbit coupling, dispersion term or vibrational energy. Each run's spin is collinear and fixed. Open shells with no net spin were tried only on dangling bonds in a covalent crystal, or where some moments had turned over by themselves. Holes on separate anions were mostly tried only with parallel spins, so their net spin is undecided.", "known_error": "Against 60 measured levels of pairs, most of them in Si and none a deep one in an oxide, this method's HSE06 missed by 0.09 eV on average and by at most 0.42, so close levels or spins may be in the wrong order, and 14 of the 60 came out metastable or at or beyond a band's edge. Against 18 measured binding energies HSE06 missed by 0.21 eV on average and by at most 0.74, nearly always binding too strongly. Other functionals' values weren't checked against measurements. Levels in wide-gap oxides and nitrides are probably less sure, since they move with the share of exact exchange. The large cell moved about 95% of r²SCAN's levels and bindings by 0.09 eV or less, though it tends to move a layered host's further. Searching 61 defects again, with three times the random moves, found a lower state in HSE06 for 5 of them, by 0.2 to 0.5 eV, and at 7 of 183 stable charges.", "definitions": "The two parts are nearest neighbours of their kinds of site, and an interstitial lies beside its partner or on an atom beside it. A binding energy is the separate parts' energy less the pair's, so it's positive where they attract. At a fixed charge the parts share it in the cheapest way that their counted states allow, which may leave a hole (h⁺) or an electron (e⁻) to the crystal. At a given Fermi level each has its own stable charge, and electrons come and go at that level. A neutral defect is the lowest of its neutral state and its charged ones with their carriers given to the crystal, at the band's edge or self-trapped. Each charge has the lowest sites, shape and spin that were found for it, so a level may join states on unlike sites. Levels are thermodynamic. Stable charges, structures and unlabelled values are HSE06's. A level at or just beyond an edge is of a localised state, and may lie inside the real gap, above all where HSE06's is too narrow. Another functional's values are for the same charges, from its own valence band, and may lie outside its own gap. They're left out where no such state was obtained in it, or its lowest isn't counted. A state isn't counted if a carrier has over 30% of its weight spread on the far half of the atoms, so shallow, hydrogen-like levels are missing, and such a donor or acceptor shows as charged across the gap. Nor is one in which the host breaks down at an extreme charge, by joining its anions with more holes than the parts bring or by further atoms leaving their sites, though most that have a milder charge's shape do count, as do most pairs with v_O at +2. Such states weren't searched in full. A state's energy is its cell's less the perfect cell's, with its electrons exchanged at the valence band's top and no reservoir for its atoms. Its nearest atoms are in Å from its middle. An atom's moment is the spin in its share of the cell, which can be a neighbour's dangling bond's. A small v is a vacancy.", "notes_with_values_in_HSE06_unless_they_name_another_method": ["Some of these results are doubtful; see the notes after them."], "band_gap_eV": {"HSE06": 5.29, "PBE0": 6.04, "r2SCAN": 4.16}, "binding_energies": {"at_fixed_charge": [{"reaction": "C_O(+6) + Si_Zr(0) → C_O–Si_Zr(+6)", "binding_eV": {"HSE06": 2.03, "PBE0": 2.05, "r2SCAN": 1.91, "r2SCAN_in_the_large_cell": 1.75}}, {"reaction": "C_O(+4) + Si_Zr(0) → C_O–Si_Zr(+4)", "binding_eV": {"HSE06": 3.0, "PBE0": 3.01, "r2SCAN": 2.84, "r2SCAN_in_the_large_cell": 2.85}}, {"reaction": "C_O(+3) + Si_Zr(0) → C_O–Si_Zr(+3)", "binding_eV": {"HSE06": 2.81, "PBE0": 2.8, "r2SCAN": 2.68, "r2SCAN_in_the_large_cell": 2.65}}, {"reaction": "C_O(+2) + Si_Zr(0) → C_O–Si_Zr(+2)", "binding_eV": {"HSE06": 3.03, "PBE0": 3.05, "r2SCAN": 2.87, "r2SCAN_in_the_large_cell": 2.81}}, {"reaction": "C_O(-2) + Si_Zr(0) → C_O–Si_Zr(-2)", "binding_eV": {"HSE06": 0.97, "PBE0": 0.98, "r2SCAN": 1.02, "r2SCAN_in_the_large_cell": 1.02}}], "by_fermi_level_in_HSE06": [{"fermi_level": "the host's own trapped hole's", "reaction": "C_O(+6) + Si_Zr(+1) + e⁻ → C_O–Si_Zr(+6)", "binding_eV": {"HSE06": 1.45}}, {"fermi_level": "mid-gap", "reaction": "C_O(+3) + Si_Zr(0) → C_O–Si_Zr(+4) + e⁻", "binding_eV": {"HSE06": 2.98}}, {"fermi_level": "the conduction band's bottom", "reaction": "C_O(-2) + Si_Zr(-2) → C_O–Si_Zr(-2) + 2 e⁻", "binding_eV": {"HSE06": 0.03}}], "between_neutral_defects_in_HSE06": {"binding_eV": {"HSE06": 1.82}, "with_their_carriers_in_the_crystal": []}}, "stable_charges_in_HSE06": [6, 4, 3, 2, -2], "charge_transition_levels": [{"transition": "(+6/+4)", "above_valence_band_eV": {"HSE06": 2.02, "PBE0": 2.39, "r2SCAN": 1.14, "r2SCAN_in_the_large_cell": 1.07}, "below_conduction_band_in_HSE06_eV": 3.27}, {"transition": "(+4/+3)", "above_valence_band_eV": {"HSE06": 2.81, "PBE0": 3.2, "r2SCAN": 1.95, "r2SCAN_in_the_large_cell": 1.97}, "below_conduction_band_in_HSE06_eV": 2.47}, {"transition": "(+3/+2)", "above_valence_band_eV": {"HSE06": 2.84, "PBE0": 3.23, "r2SCAN": 2.07, "r2SCAN_in_the_large_cell": 2.07}, "below_conduction_band_in_HSE06_eV": 2.44}, {"transition": "(+2/-2)", "above_valence_band_eV": {"HSE06": 3.48, "PBE0": 3.86, "r2SCAN": 2.65, "r2SCAN_in_the_large_cell": 2.65}, "below_conduction_band_in_HSE06_eV": 1.81}], "levels_of_metastable_charges_between": [{"transition": "(+2/+1)", "above_valence_band_eV": {"HSE06": 3.53, "r2SCAN": 2.59}, "below_conduction_band_in_HSE06_eV": 1.75}, {"transition": "(+1/0)", "above_valence_band_eV": {"HSE06": 3.64, "r2SCAN": 2.87}, "below_conduction_band_in_HSE06_eV": 1.65}, {"transition": "(0/-1)", "above_valence_band_eV": {"HSE06": 3.46, "r2SCAN": 2.56}, "below_conduction_band_in_HSE06_eV": 1.83}, {"transition": "(-1/-2)", "above_valence_band_eV": {"HSE06": 3.27, "r2SCAN": 2.59}, "below_conduction_band_in_HSE06_eV": 2.02}], "parts_alone": {"C_O": {"stable_charges_in_HSE06": [6, 4, 3, -2], "charge_transition_levels": [{"transition": "(+6/+4)", "above_valence_band_eV": {"HSE06": 2.51, "PBE0": 2.87, "r2SCAN": 1.6, "r2SCAN_in_the_large_cell": 1.63}, "below_conduction_band_in_HSE06_eV": 2.78}, {"transition": "(+4/+3)", "above_valence_band_eV": {"HSE06": 2.63, "PBE0": 2.99, "r2SCAN": 1.79, "r2SCAN_in_the_large_cell": 1.76}, "below_conduction_band_in_HSE06_eV": 2.66}, {"transition": "(+3/-2)", "above_valence_band_eV": {"HSE06": 2.98, "PBE0": 3.37, "r2SCAN": 2.2, "r2SCAN_in_the_large_cell": 2.21}, "below_conduction_band_in_HSE06_eV": 2.31}], "levels_of_metastable_charges_between": [{"transition": "(+6/+5)", "above_valence_band_eV": {"HSE06": 3.07, "PBE0": 3.43, "r2SCAN": 2.19, "r2SCAN_in_the_large_cell": 2.17}, "below_conduction_band_in_HSE06_eV": 2.22}, {"transition": "(+5/+4)", "above_valence_band_eV": {"HSE06": 1.94, "PBE0": 2.31, "r2SCAN": 1.02, "r2SCAN_in_the_large_cell": 1.08}, "below_conduction_band_in_HSE06_eV": 3.34}, {"transition": "(+3/+2)", "above_valence_band_eV": {"HSE06": 3.07, "PBE0": 3.47, "r2SCAN": 2.27, "r2SCAN_in_the_large_cell": 2.24}, "below_conduction_band_in_HSE06_eV": 2.22}, {"transition": "(+2/+1)", "above_valence_band_eV": {"HSE06": 2.92, "PBE0": 3.3, "r2SCAN": 2.08, "r2SCAN_in_the_large_cell": 2.09}, "below_conduction_band_in_HSE06_eV": 2.37}, {"transition": "(+1/0)", "above_valence_band_eV": {"HSE06": 3.04, "PBE0": 3.44, "r2SCAN": 2.45, "r2SCAN_in_the_large_cell": 2.46}, "below_conduction_band_in_HSE06_eV": 2.25}, {"transition": "(0/-1)", "above_valence_band_eV": {"HSE06": 3.09, "PBE0": 3.47, "r2SCAN": 2.12, "r2SCAN_in_the_large_cell": 2.12}, "below_conduction_band_in_HSE06_eV": 2.2}, {"transition": "(-1/-2)", "above_valence_band_eV": {"HSE06": 2.79, "PBE0": 3.18, "r2SCAN": 2.1, "r2SCAN_in_the_large_cell": 2.12}, "below_conduction_band_in_HSE06_eV": 2.5}]}, "Si_Zr": {"stable_charges_in_HSE06": [1, 0, -1, -2], "charge_transition_levels": [{"transition": "(+1/0)", "above_valence_band_eV": {"HSE06": 0.79, "PBE0": 1.18, "r2SCAN": 0.15, "r2SCAN_in_the_large_cell": 0.14}, "below_conduction_band_in_HSE06_eV": 4.5}, {"transition": "(0/-1)", "above_valence_band_eV": {"HSE06": 4.77, "PBE0": 5.15, "r2SCAN": 3.94, "r2SCAN_in_the_large_cell": 3.98}, "below_conduction_band_in_HSE06_eV": 0.51}, {"transition": "(-1/-2)", "above_valence_band_eV": {"HSE06": 4.86, "PBE0": 5.26, "r2SCAN": 4.2, "r2SCAN_in_the_large_cell": 4.2}, "below_conduction_band_in_HSE06_eV": 0.42}]}}, "states": [{"method": "HSE06", "charge": 6, "stable_for_fermi_levels_eV": [0.0, 2.02], "net_spin_μB": 0, "structure": "One O lies 0.82 Å from a 7-fold site of Zr, with 1 C at 1.41 Å, 1 Si at 1.67 Å, 6 O at 2.17 to 2.67 Å and 1 Zr at 2.81 Å. One C lies between the sites, with 4 O at 1.38 to 1.41 Å and 2 Zr at 2.81 to 2.84 Å. One Si lies between the sites, with 5 O at 1.67 to 1.81 Å. A 3-fold site of O is empty, 1.82 Å from the O, 2.75 Å from the C and 2.09 Å from the Si. A 3-fold site of O is empty, 1.41 Å from the O, 2.37 Å from the C and 2.27 Å from the Si. The two empty sites are 2.85 Å apart. Of the host's other atoms, these have drawn apart: Zr–O from 2.16 to 2.94 Å.", "energy_eV": {"HSE06": 3858.119}, "of_which_Kumagai_Oba_correction_eV": 1.816, "nearest_atoms": ["O -0.01 0.06 0.27", "C -1.00 0.00 1.27", "Si -0.27 0.33 -1.36", "O -0.29 -0.40 2.37", "O -1.64 1.22 1.43", "O -2.00 -0.98 1.13", "O -1.47 1.51 -1.43", "O 0.64 -0.59 -2.47", "O 0.99 1.55 -1.68", "O -1.58 -0.90 -1.60", "O 2.92 1.55 1.22", "Zr 2.18 2.83 -0.36", "Zr 2.27 -2.69 -0.25", "Zr 1.71 0.41 2.46", "Zr -0.45 -2.38 -2.62", "O 1.32 -3.19 -2.09", "O 0.85 -3.94 0.47", "O 0.56 2.02 2.98", "Zr -1.29 -2.27 2.90", "Zr -3.55 0.44 2.42", "O 2.65 -1.14 1.13", "O 0.40 3.75 -0.63", "O -1.45 -3.64 -1.28", "Zr -2.70 0.46 -3.04", "O -1.07 1.59 -3.96", "O 3.20 -1.06 -1.46"], "next_state_found": {"method": "HSE06", "higher_by_eV": {"HSE06": 0.17}, "net_spin_μB": 0, "structure": "One C lies between the sites, with 3 O at 1.26 to 1.29 Å and 2 Zr at 2.63 to 2.73 Å. One Si lies between the sites, with 4 O at 1.62 to 1.69 Å. A 7-fold site of Zr is empty, 2.14 Å from the C and 1.47 Å from the Si. A 4-fold site of O is empty, 2.65 Å from the C and 3.62 Å from the Si. The two empty sites are 2.17 Å apart. Those two atoms are 3.10 Å apart. Of the host's other atoms, these have drawn apart: Zr–O from 2.16 to 2.84 Å."}}, {"method": "HSE06", "charge": 4, "stable_for_fermi_levels_eV": [2.02, 2.81], "net_spin_μB": 0, "structure": "One Si lies 0.91 Å from a 7-fold site of Zr, with 4 O at 1.69 to 1.81 Å and 1 C at 1.87 Å. One C lies between the sites, with 2 O at 1.25 to 1.29 Å and 1 Si at 1.87 Å. A 3-fold site of O is empty, 2.81 Å from the Si and 2.04 Å from the C. Those two atoms are 1.87 Å apart.", "energy_eV": {"HSE06": 3862.16}, "of_which_Kumagai_Oba_correction_eV": 0.744, "nearest_atoms": ["Si -1.41 -0.04 -0.28", "C 0.21 -0.87 0.13", "O 0.82 -1.52 -0.74", "O 0.50 -1.00 1.38", "O -1.36 1.19 -1.44", "O -2.18 -1.20 0.75", "O -1.61 1.20 0.97", "O -1.69 -1.16 -1.67", "O 3.23 1.37 0.96", "Zr 2.52 2.61 -0.69", "Zr 2.12 0.23 2.23", "O 1.54 1.60 -2.26", "O 0.76 1.62 2.69", "O -3.95 0.91 0.14", "O 0.67 3.44 -0.80", "Zr -2.87 2.51 -0.58", "O 3.10 -1.32 0.86"], "next_state_found": {"method": "HSE06", "higher_by_eV": {"HSE06": 0.11}, "net_spin_μB": 0, "structure": "One Si lies 0.84 Å from a 7-fold site of Zr, with 4 O at 1.72 to 1.79 Å and 1 C at 1.86 Å. One C lies between the sites, with 2 O at 1.26 to 1.27 Å and 1 Si at 1.86 Å. A 3-fold site of O is empty, 2.72 Å from the Si and 2.14 Å from the C. Those two atoms are 1.86 Å apart."}}, {"method": "HSE06", "charge": 3, "stable_for_fermi_levels_eV": [2.81, 2.84], "net_spin_μB": 1, "structure": "One Si lies 0.79 Å from a 7-fold site of Zr, with 4 O at 1.70 to 1.84 Å and 1 C at 1.85 Å. One C lies between the sites, with 2 O at 1.32 to 1.37 Å, 1 Si at 1.85 Å and 1 Zr at 2.73 Å. A 3-fold site of O is empty, 2.69 Å from the Si and 1.81 Å from the C. Those two atoms are 1.85 Å apart. Its largest moments, in μB, are 0.54 on C and 0.13 on O.", "energy_eV": {"HSE06": 3864.975}, "of_which_Kumagai_Oba_correction_eV": 0.298, "nearest_atoms": ["Si -1.39 -0.08 -0.27", "C 0.28 -0.76 0.14", "O 0.75 -1.62 -0.75", "O 0.37 -1.16 1.45", "O -1.45 1.14 -1.45", "O -2.24 -1.23 0.73", "O -1.72 1.17 0.96", "O -1.73 -1.22 -1.68", "O 3.16 1.32 0.95", "Zr 2.41 2.52 -0.69", "Zr 1.94 0.13 2.12", "O 1.46 1.57 -2.31", "O 0.64 1.58 2.66", "O 0.57 3.38 -0.81", "O 3.02 -1.39 0.83", "O -4.09 0.89 0.15", "Zr -2.97 2.43 -0.59"], "next_state_found": {"method": "HSE06", "higher_by_eV": {"HSE06": 0.35}, "net_spin_μB": 1, "structure": "One Si lies 0.75 Å from a 7-fold site of Zr, with 4 O at 1.73 to 1.83 Å and 1 C at 1.84 Å. One C lies between the sites, with 2 O at 1.33 Å, 1 Si at 1.84 Å and 1 Zr at 2.78 Å. A 3-fold site of O is empty, 2.62 Å from the Si and 1.93 Å from the C. Those two atoms are 1.84 Å apart. Its largest moments, in μB, are 0.48 on C, 0.12 on O and 0.12 on Zr."}}, {"method": "HSE06", "charge": 2, "stable_for_fermi_levels_eV": [2.84, 3.48], "net_spin_μB": 0, "structure": "One Si lies 0.70 Å from a 7-fold site of Zr, with 4 O at 1.72 to 1.87 Å and 1 C at 1.85 Å. One C lies between the sites, with 2 O at 1.42 to 1.45 Å, 1 Si at 1.85 Å and 1 Zr at 2.42 Å. A 3-fold site of O is empty, 2.60 Å from the Si and 1.58 Å from the C. Those two atoms are 1.85 Å apart.", "energy_eV": {"HSE06": 3867.82}, "of_which_Kumagai_Oba_correction_eV": 0.029, "nearest_atoms": ["Si -1.38 -0.14 -0.26", "C 0.35 -0.64 0.16", "O 0.72 -1.64 -0.78", "O 0.23 -1.24 1.47", "O -1.53 1.07 -1.47", "O -2.29 -1.28 0.70", "O -1.81 1.13 0.95", "O -1.78 -1.28 -1.69", "Zr 1.78 0.03 2.00", "Zr 2.31 2.41 -0.69", "O 3.13 1.26 0.93", "O 1.39 1.52 -2.37", "O 0.56 1.53 2.65", "O 0.48 3.31 -0.83", "O 2.97 -1.48 0.80", "O -4.19 0.84 0.15"], "next_state_found": {"method": "HSE06", "higher_by_eV": {"HSE06": 0.3}, "net_spin_μB": 0, "structure": "One Si lies 0.81 Å from a 7-fold site of Zr, with 3 O at 1.63 to 1.67 Å and 1 C at 1.85 Å. One C lies between the sites, with 2 O at 1.43 to 1.44 Å, 1 Si at 1.85 Å and 1 Zr at 2.50 Å. A 4-fold site of O is empty, 2.66 Å from the Si and 1.82 Å from the C. Those two atoms are 1.85 Å apart."}}, {"method": "HSE06", "charge": 1, "stable_for_fermi_levels_eV": null, "net_spin_μB": 1, "structure": "One Si lies 0.67 Å from a 7-fold site of Zr, with 3 O at 1.64 to 1.67 Å and 1 C at 1.86 Å. One C lies between the sites, with 1 O at 1.42 Å, 1 Si at 1.86 Å and 2 Zr at 2.38 to 2.79 Å. A 4-fold site of O is empty, 2.59 Å from the Si and 1.23 Å from the C. Those two atoms are 1.86 Å apart. Its largest moments, in μB, are 0.72 on C and 0.12 on O.", "energy_eV": {"HSE06": 3871.355}, "of_which_Kumagai_Oba_correction_eV": -0.055}, {"method": "HSE06", "charge": 0, "stable_for_fermi_levels_eV": null, "net_spin_μB": 0, "structure": "One Si lies 0.61 Å from a 7-fold site of Zr, with 3 O at 1.65 to 1.70 Å and 1 C at 1.83 Å. One C lies between the sites, with 1 O at 1.58 Å, 1 Si at 1.83 Å and 2 Zr at 2.26 to 2.61 Å. A 4-fold site of O is empty, 2.48 Å from the Si and 1.10 Å from the C. Those two atoms are 1.83 Å apart.", "energy_eV": {"HSE06": 3874.991}, "of_which_Kumagai_Oba_correction_eV": 0}, {"method": "HSE06", "charge": -1, "stable_for_fermi_levels_eV": null, "net_spin_μB": 1, "structure": "One Si lies 0.60 Å from a 7-fold site of Zr, with 3 O at 1.66 to 1.73 Å and 1 C at 1.86 Å. One C lies 0.51 Å from a 4-fold site of O, with 1 Si at 1.86 Å, 3 Zr at 2.35 to 2.57 Å and 6 O at 2.58 to 2.99 Å. Those two atoms are 1.86 Å apart. Its largest moments, in μB, are 0.71 on C.", "energy_eV": {"HSE06": 3878.45}, "of_which_Kumagai_Oba_correction_eV": 0.205}, {"method": "HSE06", "charge": -2, "stable_for_fermi_levels_eV": [3.48, 5.29], "net_spin_μB": 0, "structure": "One Si lies 0.80 Å from a 7-fold site of Zr, with 3 O at 1.67 to 1.71 Å and 1 C at 1.82 Å. One C lies 0.44 Å from a 4-fold site of O, with 1 Si at 1.82 Å, 3 Zr at 2.24 to 2.25 Å and 5 O at 2.55 to 2.86 Å. Those two atoms are 1.82 Å apart.", "energy_eV": {"HSE06": 3881.72}, "of_which_Kumagai_Oba_correction_eV": 0.557, "nearest_atoms": ["Si 0.84 -0.24 -0.24", "C -0.84 0.24 0.24", "O 1.54 0.73 -1.40", "O 1.52 0.31 1.20", "O 1.86 -1.61 -0.30", "Zr -1.79 1.79 -1.07", "Zr -0.11 1.49 1.96", "Zr -2.20 -1.09 1.44", "O -0.77 3.01 0.58", "O -0.93 -2.53 0.63", "O -0.89 0.50 -2.57", "O -1.68 0.39 2.97", "Zr 2.89 -1.15 1.60"], "next_state_found": {"method": "HSE06", "higher_by_eV": {"HSE06": 0.34}, "net_spin_μB": 0, "structure": "One C lies on a 4-fold site of O, with 1 Si at 1.76 Å, 3 Zr at 2.18 to 2.24 Å and 4 O at 2.64 to 2.79 Å. One Si lies between the sites, with 3 O at 1.64 to 1.77 Å and 1 C at 1.76 Å. A 7-fold site of Zr is empty, 2.03 Å from the C and 1.42 Å from the Si. Those two atoms are 1.76 Å apart."}}, {"method": "HSE06", "charge": -3, "stable_for_fermi_levels_eV": null, "net_spin_μB": 1, "structure": "One Si lies 0.80 Å from a 7-fold site of Zr, with 3 O at 1.67 to 1.71 Å and 1 C at 1.82 Å. One C lies 0.47 Å from a 4-fold site of O, with 1 Si at 1.82 Å, 3 Zr at 2.21 to 2.25 Å and 3 O at 2.54 to 2.80 Å. Those two atoms are 1.82 Å apart. Its largest moments, in μB, are 0.18 on Zr and 0.18 on Zr.", "energy_eV": {"HSE06": 3887.163}, "of_which_Kumagai_Oba_correction_eV": 1.029}, {"method": "HSE06", "charge": -4, "stable_for_fermi_levels_eV": null, "net_spin_μB": 0, "structure": "One C lies on a 3-fold site of O, with 1 Si at 1.85 Å and 2 Zr at 2.02 to 2.03 Å. One Si lies 0.53 Å from a 7-fold site of Zr, with 2 O at 1.80 Å, 1 C at 1.85 Å and 1 Zr at 2.85 Å. Those two atoms are 1.85 Å apart.", "energy_eV": {"HSE06": 3893.683}, "of_which_Kumagai_Oba_correction_eV": 1.728}], "search": {"charges_tried": [-4, -3, -2, -1, 0, 1, 2, 3, 4, 5, 6, 7, 8], "r2SCAN_relaxations_in_the_small_cell": 829, "r2SCAN_relaxations_in_the_main_cell": 86, "HSE06_relaxations": 39}, "host_crystal": {"lattice": "relaxed in r²SCAN", "primitive_cell_Å": ["5.1540 0.0000 -0.0098", "0.0000 5.2256 0.0000", "-0.8618 0.0000 5.2606"], "atoms_Å": ["Zr 0.9036 0.2201 1.5249", "Zr 3.3885 5.0055 3.7259", "Zr 3.8195 2.8328 1.0956", "Zr 0.4727 2.3927 4.1552", "O -0.1904 3.8812 2.7459", "O 4.4826 1.3444 2.5049", "O 4.0516 1.2684 5.1352", "O 0.2405 3.9572 0.1156", "O 1.6574 0.8734 3.4432", "O 2.6348 4.3522 1.8076", "O 2.2039 3.4861 4.4379", "O 2.0883 1.7394 0.8129"], "static_permittivity_in_r2SCAN_xx_yy_zz": [22.5, 21.0, 16.8], "supercells": {"small": {"atoms": 72, "nearest_image_Å": 9.6}, "main": {"atoms": 144, "nearest_image_Å": 12.5, "matrix": [[-1, -2, -1], [1, -2, 1], [-2, 1, 1]], "k_point": [0.23, -0.23, 0.208]}, "large": {"atoms": 288, "nearest_image_Å": 16}}}, "notes_on_the_results": {"notes_with_values_in_HSE06_unless_they_name_another_method": ["The perfect crystal may itself gain by joining two O atoms where the Fermi level is near the valence band, so values there may be those of a metastable host.", "C_O–Si_Zr(+6) has more of the host's atoms off their sites than at -2, so its further carriers may be held by the rearranged host as much as by the defect.", "C_O–Si_Zr(+6) fits a point charge poorly, so its correction may be off by 0.2 eV, by a rough estimate.", "C_O(+6) has a charge correction of 2.8 eV, so its energy is less sure.", "C_O(+6) fits a point charge poorly, so its correction may be off by 0.2 eV, by a rough estimate.", "C_O(+4) has more of the host's atoms off their sites than at -2, so its further carriers may be held by the rearranged host as much as by the defect.", "C_O(+2) has another spin within 0.1 eV, so its spin is undecided.", "Si_Zr(-2) has more electrons than such parts usually hold, near the conduction band, so some may be the host's own.", "In HSE06 the host traps a hole by itself, 0.21 eV from the band's edge, so a further one that a defect holds no more than 0.05 eV deeper isn't counted."]}, "run_times": ["search of many r²SCAN relaxations, four at a time, in the small cell, 16 runs (72 atoms): 720 to 1,639 s each on 16 vCPUs (AMD EPYC).", "r²SCAN relaxation, in the main cell, 95 runs: 39 to 247 s each on 8 vCPUs (AMD EPYC, Intel Xeon).", "HSE06 band edges, in the primitive cell (12 atoms): 15 s on 32 vCPUs (AMD EPYC).", "r²SCAN band edges, in the primitive cell, 2 runs (12 atoms): 4 to 33 s each on 32 vCPUs (AMD EPYC).", "HSE06 relaxation, in the main cell, 40 runs: 6 to 17 s each on one H100.", "r²SCAN relaxation, in the large cell, 6 runs: 4 to 8 s each on one H100.", "PBE0 relaxation, in the main cell, 6 runs: 6 to 10 s each on one H100.", "PBE0 band edges, in the primitive cell (12 atoms): 13 s on 32 vCPUs (AMD EPYC).", "HSE06 band edges, in the primitive cell (12 atoms): 33 s on 16 vCPUs (Intel Xeon).", "PBE0 band edges, in the primitive cell (12 atoms): 25 s on 16 vCPUs (Intel Xeon)."]}